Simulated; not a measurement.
{"step": "Ta(CH3O)3(NH2)* → Ta(CH3OH)(CH3O)2(NH)*", "face": "ε-TaN(10-11)", "about": "Part of a network of reactions for the thermal atomic layer deposition of TaN on itself. The slab was cut from the crystal at rev-vdW-DF2's lattice (a = 5.210, c = 2.913 Å), and is 9.2 Å thick, with its lowest 58% of atoms held and N outermost. In rev-vdW-DF2 it had the lowest surface energy of 12 endings with the film's own formula, of 4 low-index faces that aren't polar, each in its smallest cell. In rev-vdW-DF2's tests of this slab with Cl, CO and an adatom, a finer k-mesh than the energies' moved an energy of adsorption by up to 0.02 eV (0.7%), a wider cell (where the site was the same) by 0.006 eV (0.3%), and more held layers by 0.03 eV (1.1%), where the percentages are of those energies' mean size. Vibrations are taken on a rigid slab, so by the reduced mass the stretch of a bond to one of its N, other than H's, can be a quarter or more too low. The film is taken to be this form of the crystal, though it may grow in another, or be amorphous.", "method": "Plane-wave PAW DFT in our DFT code. rev-vdW-DF2 made the structures and vibrations, from starts that learned potentials proposed, and r²SCAN+rVV10, optB88-vdW and RPBE are single points on those structures. optB88-vdW is close kin to rev-vdW-DF2, so their agreement shows little, and RPBE has no dispersion, so it binds large fragments too weakly. A star marks what is adsorbed. Each fragment is alone in its cell on a clean face, where a film that grows is crowded and rough. Energies are electronic, with no zero-point energy unless they say so. The slab is Ta48N48, with its lowest 56 atoms held, in a cell of 1.12 nm² by 27.5 Å, with a dipole correction. Its k-mesh is 2×2 shifted for structures and 3×3 shifted for energies, which are extrapolated from a Gaussian smearing of 0.2 eV. Each energy had a search for lower electronic states. rev-vdW-DF2's also tested for a magnet, and the other methods have spin only where it found one. Wavenumbers are with the slab held still, so by the reduced mass the stretch of a bond to one of its atoms is too low, by up to about half where that atom is much the lighter. Reactants and products are each at their lowest found, and apart, from runs that aren't among those timed here. Atoms count as bonded within 1.22 times the sum of their covalent radii plus 0.1 Å, and hollows of different stacking aren't told apart.", "search": "The learned potential PET-MAD began 18 scans and 40 guesses with the bonds half made, and refined the lowest, which it also tried at 24 other places. Another learned potential climbed from 32 copies of the lowest tops. DFT tried 2 of the lowest paths, and a lower one may exist. Moves between sites and conformers are taken to be faster than the step. One calculator jumped between all these structures, which is the likely cause of any warning on its trajectory's energy.", "known_errors": ["Against 15 barriers of small molecules on Ru, Rh, Ir and NiAl, derived from measurements (three are those of functionals that match molecular beams, one of them RPBE), the mean absolute error was 0.41 eV (46% of the mean size) in rev-vdW-DF2, 0.50 (55%) in r²SCAN+rVV10, 0.35 (39%) in optB88-vdW and 0.16 (18%) in RPBE. On average rev-vdW-DF2 put the 7 from the gas 0.56 eV (77%) too low, the 5 splittings on the surface 0.29 eV (31%) too low and the 3 recombinations 0.28 eV (22%) too high. In rev-vdW-DF2, 29 differences between them of over 0.2 eV (0.87 on average) were 58% off, and 86% had the right sign. So rev-vdW-DF2 missed our pass mark (0.2 eV and 25%, with differences under 50% off and 85% right in sign). RPBE met it. Trends between faces are barely tested. No measured case had a halogen, a precursor or a large ligand, or was on Mo or a silicide.", "In all 26 whole reactions that were checked against tabulated enthalpies (of metal halides, carbonyls and RuO₄), all four methods put the way from the gaseous precursor to the film too far uphill, by a mean 1.6 to 1.9 eV a molecule (47% to 57% of the mean size). Their spread doesn't show this error, and how it's shared among the steps is unknown.", "A random 162 steps were searched again on PET-MAD alone, about three times as hard and from another seed. In rev-vdW-DF2 its top was over 0.1 eV lower (about 14% of a typical barrier) in 24, and that much higher in 11. Only 10 of the lower ones were converged saddles that lead to the products, and those were at most 0.5 eV lower.", "As a test of the program alone, VASP made r²SCAN+rVV10 single points on the same structures for 1099 steps of smaller fragments without spin. Its barriers differed from our DFT code's by a mean 0.004 eV (0.6% of their mean size), and by at most 0.03."], "outcome": "The top is a saddle that was converged on DFT's forces, with a negative curvature along its mode. DFT relaxations from its two sides gave the structures before and after it. Those could stop at 0.05 eV/Å, so either may be a shelf and no true minimum.", "top_above_the_reactants_eV": {"rev-vdW-DF2": 1.13, "r²SCAN+rVV10": 1.22, "optB88-vdW": 1.24, "RPBE": 1.2, "range": "0.11 eV, 9% of their mean size (0.11 eV without RPBE)"}, "reaction_energy_eV": {"rev-vdW-DF2": 0.72, "r²SCAN+rVV10": 0.77, "optB88-vdW": 0.78, "RPBE": 0.62, "range": "0.16 eV, 22% of their mean size (0.06 eV without RPBE)", "signs": "agree"}, "rates": {"about": "By transition-state theory, at kT/h over the highest in free energy of the top and the two sides, with no tunnelling, diffusion or count of equivalent paths. Where two fragments meet, a constant is per site, and is to be multiplied by both coverages. The adsorbate's atoms vibrate harmonically on a rigid slab, with imaginary modes and those under 50 cm⁻¹ raised to that, which understates the entropy of what is loosely bound.", "°C": [200, 300, 400], "forward": {"rev-vdW-DF2_zero_point_change_to_the_top_eV": -0.15, "rev-vdW-DF2_prefactor_over_the_top_at_300_°C_per_s": "2.1e+13", "log10_rate_constant_per_s": {"rev-vdW-DF2": [2.8, 4.7, 6.0], "r²SCAN+rVV10": [1.8, 3.9, 5.3], "optB88-vdW": [1.6, 3.7, 5.2], "RPBE": [2.0, 4.1, 5.5], "range": [1.2, 1.0, 0.8], "range_without_RPBE": [1.2, 1.0, 0.8]}}, "backward": {"rev-vdW-DF2_zero_point_change_to_the_top_eV": -0.13, "rev-vdW-DF2_prefactor_over_the_top_at_300_°C_per_s": "9.2e+12", "log10_rate_constant_per_s": {"rev-vdW-DF2": [9.9, 10.5, 10.9], "r²SCAN+rVV10": [9.5, 10.2, 10.6], "optB88-vdW": [9.4, 10.1, 10.6], "RPBE": [8.1, 9.0, 9.6], "range": [1.8, 1.5, 1.3], "range_without_RPBE": [0.5, 0.4, 0.3]}}}, "in_rev-vdW-DF2": {"apart": {"Ta(CH3O)3(NH2)*": "Ta to 1 N and 4 Ta; O to 1 Ta (×2); N to 1 Ta", "Ta(CH3OH)(CH3O)2(NH)*": "Ta to 1 N and 4 Ta; O to 1 Ta; N to 2 Ta"}, "along_the_path": {"before": {"eV_against_the_top_on_the_structures_mesh": -0.46, "parting_N17–H19_Å": 1.04, "forming_O16–H19_Å": 1.81, "bonded": "Ta to 2 N and 4 Ta; O to 1 Ta; N to 2 Ta"}, "top": {"eV_against_the_top_on_the_structures_mesh": 0.0, "parting_N17–H19_Å": 1.38, "forming_O16–H19_Å": 1.16, "bonded": "Ta to 2 N and 4 Ta; O to 1 Ta; N to 2 Ta"}, "after": {"eV_against_the_top_on_the_structures_mesh": -0.27, "parting_N17–H19_Å": 2.36, "forming_O16–H19_Å": 1.0, "bonded": "Ta to 2 N and 4 Ta; O to 1 Ta; N to 2 Ta"}}, "at_the_top": {"bonds_to_the_slab_Å": {"Ta1–N(s)": [2.04, 2.19], "Ta1–Ta(s)": [2.9, 3.08, 3.18, 3.61], "O11–Ta(s)": [2.07], "N17–Ta(s)": [2.23, 2.25]}, "own_bonds_Å": {"Ta1–O6": 1.9, "C2–O6": 1.41, "Ta1–O11": 2.1, "C7–O11": 1.43, "Ta1–O16": 2.14, "C12–O16": 1.43, "Ta1–N17": 2.34, "O16–H19": 1.16}, "bader_charge_e": -0.11, "bader_charges_e": {"Ta1": 2.26, "C2": 0.52, "O6": -1.12, "C7": 0.49, "O11": -1.2, "C12": 0.47, "O16": -1.16, "N17": -1.45}, "work_function_eV": {"clean": 4.28, "with_it": 3.3}, "d_band_centre_of_the_bonded_atoms_when_clean_eV": 0.92, "largest_move_of_a_slab_atom_Å": 0.14, "wavenumbers_cm-1": "1003i 52 58 77 82 100 112 118 125 131 146 158 163 177 188 212 259 279 370 380 383 395 472 505 596 690 846 1021 1032 1099 1113 1132 1133 1136 1140 1153 1235 1412 1413 1420 1428 1433 1435 1439 1443 1447 1756 2885 2919 2921 2952 2977 2989 2993 3012 3013 3297", "structure_Å": "Ta1 0.00 0.00 1.18; C2 -0.34 -2.49 3.10; H3 0.61 -3.04 3.27; H4 -0.91 -2.45 4.04; H5 -0.93 -3.02 2.33; O6 -0.06 -1.18 2.67; C7 2.78 0.25 2.73; H8 3.02 -0.82 2.88; H9 2.20 0.62 3.59; H10 3.72 0.83 2.63; O11 2.03 0.41 1.53; C12 0.58 2.93 2.80; H13 0.10 3.87 2.51; H14 0.60 2.83 3.90; H15 1.60 2.91 2.40; O16 -0.18 1.84 2.26; N17 -1.93 1.25 0.73; H18 -2.71 0.74 1.18; H19 -1.16 1.93 1.65; Ta(s) -1.56 0.26 -1.26; Ta(s) 0.44 2.92 -0.92; Ta(s) 0.45 -2.39 -0.88; N(s) 0.48 0.86 -0.78; Ta(s) 2.61 0.20 -0.45; N(s) -1.07 -1.36 0.10; Ta(s) -2.76 2.91 -0.51"}}, "run_times": ["a search for a fragment's poses with the learned potential PET-MAD (115 atoms): 1,204 s on 16 vCPUs (Intel Xeon).", "a search for a step's saddles with the learned potential PET-MAD (115 atoms): 2,344 s on 16 vCPUs (AMD EPYC).", "rev-vdW-DF2 search for a saddle and its ends in our DFT code, with the learned potential PET-MAD choosing the steps, 2 runs (115 atoms): 1,361 to 1,728 s each on 16 vCPUs (AMD EPYC, Intel Xeon).", "rev-vdW-DF2 relaxation of a slab in our DFT code (96 atoms): 72 s on 16 vCPUs (AMD EPYC).", "rev-vdW-DF2 single point on a slab in our DFT code, with a search for lower electronic states, 3 runs (96 to 115 atoms): 88 to 1,163 s each on 16 vCPUs (AMD EPYC, Intel Xeon).", "r²SCAN+rVV10 single point on a slab in our DFT code, with a search for lower electronic states, 2 runs (96 to 115 atoms): 280 to 652 s each on 16 vCPUs (AMD EPYC, Intel Xeon).", "optB88-vdW single point on a slab in our DFT code, with a search for lower electronic states, 2 runs (96 to 115 atoms): 116 to 127 s each on 16 vCPUs (AMD EPYC, Intel Xeon).", "RPBE single point on a slab in our DFT code, with a search for lower electronic states, 2 runs (96 to 115 atoms): 103 to 118 s each on 16 vCPUs (AMD EPYC, Intel Xeon).", "searches for saddles and their ends with a learned potential, and not DFT (115 atoms): 43 s on one shared H100.", "rev-vdW-DF2 force constants of an adsorbate by finite differences in our DFT code, 4 runs (115 atoms): 520 to 1,134 s each on 16 vCPUs (AMD EPYC)."]}